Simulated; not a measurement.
{"formula": "TiTcBe4", "space_group": "F-43m", "property": "electric field gradients and quadrupole couplings", "method": {"name": "r²SCAN", "program": "dft", "known_error": "In our tests on 74 crystals, none a known magnet or with a U, 83 quadrupole couplings lay typically 10% from the measured ones, but small ones can be far off, and in four salts with nearly degenerate d orbitals Fe's Mössbauer splittings were mostly 1.6 to 3 times too large."}, "notes": ["The gradients are for atoms at rest. Vzz is the tensor's principal value of largest size. A coupling is the size of eQVzz/h, for the isotope's tabulated quadrupole moment Q (Stone, IAEA, INDC(NDS)-0833, 2021).", "The gradients are those of the magnetic state, whose order, uneven filling of the orbitals or slight distortion can give a site a gradient or an asymmetry that the structure's symmetry forbids. Where it makes a site's atoms differ, the largest is given. An NQR line leaves out the hyperfine field of that order, which would split it."], "caution": "The crystal's structure or ground state is in some doubt; see the notes after the results.", "structure": {"cell": {"a": 6.254}, "sites": [["Ti", "4a", 0, 0, 0], ["Tc", "4c", 0.25, 0.25, 0.25], ["Be", "16e", 0.6236, 0.6236, 0.6236]], "relaxed_in": "r²SCAN", "starting_structure": "a calculated one from the Open Quantum Materials Database"}, "values": {"sites": {"Ti": {"Vzz_1e21_V_per_m2": 0.0}, "Tc": {"Vzz_1e21_V_per_m2": 0.0}, "Be": {"Vzz_1e21_V_per_m2": 0.27, "asymmetry": 0.0, "Vzz_axis": "along ⟨111⟩", "isotope": "9Be", "quadrupole_coupling_size_MHz": 0.341, "highest_NQR_line_MHz": 0.171}}}, "ground_state": {"method": "r²SCAN", "program": "dft", "energy_above_hull_meV_per_atom": 0, "magnetic_order": "ferromagnetic", "kind_of_order_is_decided_in_this_method": false}, "notes_on_the_results": {"notes": ["Among the atoms of Be, Vzz lies along 4 different directions.", "The remaining notes are on the crystal's structure and ground state.", "The magnetic order is undecided, since the lowest states are too close to rank with confidence. DFT often gives a metal weak moments that the real one lacks, so this one's may not be real."]}, "run_times": {"this_property": ["r²SCAN single point with electric field gradients (6 atoms, 19×19×19 k-mesh, spin-polarised): 19 s on 16 vCPUs (Intel Xeon).", "r²SCAN single point with electric field gradients (6 atoms, 15×15×15 k-mesh, spin-polarised): 48 s on 4 vCPUs (Intel Xeon).", "Together these used 8.3 vCPU-minutes."]}}